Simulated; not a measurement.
{"formula": "Ba3La4O9", "space_group": "R3", "property": "spin–orbit splittings at the band edges", "method": {"name": "r²SCAN with spin–orbit coupling", "program": "dft", "known_error": "In our tests on 11 semiconductors with no atom heavier than tellurium, r²SCAN's split-off energies were typically 5% under the measured ones (in Carrier and Wei, arXiv:cond-mat/0403409), while its gaps are usually too narrow, and its spin splittings have had only one test against measurement (Sakano et al., arXiv:1205.3005)."}, "notes": ["The bands, and so the gap, were made self-consistent with spin–orbit coupling, with no atom moved.", "Coordinates of k are in the reciprocal axes of the conventional cell.", "The remaining notes are on the crystal's structure and ground state.", "The gap in r²SCAN is typically 20 to 30% too narrow, by our tests."], "caution": "Some of these results are doubtful; see the notes after them.", "structure": {"cell": {"a": 6.364, "c": 27.08}, "sites": [["Ba", "3a", 0, 0, 0], ["Ba", "3a", 0, 0, 0.1722], ["Ba", "3a", 0, 0, 0.5729], ["La", "3a", 0, 0, 0.305], ["La", "3a", 0, 0, 0.4324], ["La", "3a", 0, 0, 0.7401], ["La", "3a", 0, 0, 0.8691], ["O", "9b", 0.0183, 0.6154, 0.0333], ["O", "9b", 0.0732, 0.3376, 0.92], ["O", "9b", 0.0776, 0.7357, 0.4791]], "relaxed_in": "r²SCAN", "starting_structure": "a calculated one from the Alexandria database"}, "values": {"r²SCAN_gap_without_the_coupling_eV": 3.33, "r²SCAN_gap_with_the_coupling_eV": 3.28, "valence_top_at": "near k = (0, 0.04, 0.08)", "conduction_bottom_at": "Γ", "valence_spin_splitting_meV": 13, "valence_spin_splitting_coefficient_α_eV_Å": 0.13, "conduction_spin_splitting_meV": 0, "conduction_spin_splitting_coefficient_α_eV_Å": "under 0.05"}, "ground_state": {"method": "r²SCAN", "program": "dft", "energy_above_hull_meV_per_atom": 55, "magnetic_order": "none"}, "notes_on_the_results": {"notes": ["Without the coupling, the valence edge at Γ has three levels within 177 meV. With it, the second pair of levels there lies 107 meV lower than the first, and the third 311 meV lower. The closest fit to one threefold level has a split-off energy of 225 meV. That doesn't count as a value, since without the coupling another level lies only 107 meV beyond them, and may be among those pairs.", "Without the coupling, the conduction edge isn't a threefold level that lies clear of the other bands, so it gets no split-off energy.", "Spins at the valence edge: the band's two branches lie 13 meV apart. The edge lies 0.051 Å⁻¹ from Γ, where time reversal makes them meet, and 1.9 meV higher than the band there. Near Γ they part by 2αk, with a linear coefficient α of 0.13 eV Å across [0 0 1] and 0.09 along it. The spins point towards the point or away from it, in a radial pattern, one way where k lies along [0 0 1] and the other way where it lies across that. Their component along any one axis makes up at most 43% of their squared length, with each direction of k weighted by its splitting squared. By the same measure, Rashba's pattern makes up 6%.", "Spins at the conduction edge: the band's two branches lie within 1 meV of each other. Near Γ they have no splitting that is linear in k, or one with a coefficient under 0.05 eV Å."]}, "run_times": {"this_property": ["r²SCAN+SOC single point with band energies (16 atoms, 32 k-points, with a search for the band edges over many further k-points): 56 s on 16 vCPUs (AMD EPYC)."]}}